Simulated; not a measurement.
{"formula": "La4Se3S", "space_group": "Cmmm", "property": "plasma frequency and Fermi velocity", "method": {"name": "r²SCAN+rVV10", "program": "The DFT code and BoltzTraP2 26.3.1", "known_error": "In our tests on 28 metals, its plasma frequencies missed the measured ones by 13% in the median and were mostly too high, most of all in the magnets Fe and FeSn, at 1.7 and 2.6 times the measured."}, "notes": ["BoltzTraP2 interpolated the bands from 1088 irreducible k-points. The sums over the Fermi surface are at 300 K, without spin–orbit coupling. The plasma frequency is Drude's, unscreened. All electrons are taken to have one mean free path λ, which isn't calculated. Correlations that make electrons heavier are left out."], "structure": {"cell": {"a": 8.543, "b": 12.057, "c": 4.257}, "sites": [["La", "4g", 0.2364, 0, 0], ["La", "4j", 0, 0.2428, 0.5], ["Se", "2c", 0.5, 0, 0.5], ["Se", "4e", 0.25, 0.25, 0], ["S", "2d", 0, 0, 0.5]], "relaxed_in": "r²SCAN+rVV10", "starting_structure": "a calculated one from the Alexandria database"}, "values": {"plasma_frequency_eV": 3.83, "rms_fermi_velocity_1e5_m_per_s": 5.16, "resistivity_times_mean_free_path_1e-16_ohm_m2": 18.8, "lowest_plasma_frequency_eV": 3.34, "highest_plasma_frequency_eV": 4.25, "resistivity_times_mean_free_path_along_best_axis_1e-16_ohm_m2": 16.1, "resistivity_times_mean_free_path_along_worst_axis_1e-16_ohm_m2": 23.1}, "ground_state": {"method": "r²SCAN+rVV10", "program": "dft", "energy_above_hull_meV_per_atom": 3, "magnetic_order": "none"}, "notes_on_the_results": {"notes": ["The plasma frequency is 4.25 eV along c, 3.83 along b and 3.34 along a, with a root mean square of 3.83. On their own k-mesh, these sums have 0.58 states per eV and atom at the Fermi level.", "The resistivity times λ is 16.1 × 10⁻¹⁶ Ω m² along c, 18.5 along b and 23.1 along a, with a harmonic mean of 18.8."]}, "run_times": {"this_property": ["r²SCAN+rVV10 single point with band energies, 7 runs (8 atoms, 224 k-points): from 11 s (bands at 64 k-points) to 35 s (bands at 1,088 k-points) on 16 vCPUs (AMD EPYC), summing to 2.3 min.", "BoltzTraP2, band interpolation and Boltzmann transport, 4 runs (8 atoms, 5 bands): from 3 s (64 irreducible k-points) to 7 s (1,088 irreducible k-points) on 4 vCPUs (Intel Xeon), summing to 19 s.", "Together these used 38 vCPU-minutes."]}}